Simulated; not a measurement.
{"formula": "Ca2FeO4", "space_group": "I4_1/acd", "property": "relaxed structure and formation energy", "method": {"name": "r²SCAN+U (U = 2.5 eV on Fe)", "program": "dft", "known_error": "On oxides and halides with a U in our tests, it missed measured formation enthalpies by 0.03 eV per atom and volumes by 1% on average. Its competing phases and elements may have used any of our builds. Put on one zero, their energies agreed within 0.13 meV per atom in nine of ten, but about one magnetic run in fifty ended in another state."}, "notes": ["A learned potential took the relaxation's first steps, and DFT finished it. No distortion of lower symmetry was looked for, except any that an order of spins or orbitals brings, so the crystal may be unstable against one.", "The hull is built from a list of measured and predicted phases of these elements, in the same method. Most of those were relaxed by a learned potential and then loosely by DFT, which in a few left the potential's cell as it was.", "The energies of the metals with a U, and of O₂, F₂ and Cl₂, each have a shift that is fitted to measured formation enthalpies.", "The states at the Fermi level are averaged over about 0.1 eV.", "A label such as O1 counts that element's sites, in the structure's order.", "The formation energy is relative to fcc Ca, Fe's fitted energy and O₂'s fitted energy.", "r²SCAN+U can choose the wrong magnetic order, or give one to a crystal that really has none."], "caution": "Some of these results are doubtful; see the notes after them.", "values": {"formation_energy_eV_per_atom": -2.529, "energy_above_hull_meV_per_atom": 5, "band_gap_eV": 0.0, "states_at_fermi_level_per_eV_per_atom": 0.1, "unenhanced_sommerfeld_coefficient_mJ_per_K2_per_mol_of_atoms": 0.23, "density_g_per_cm3": 3.99, "volume_Å3_per_atom": 11.88, "magnetic_order": "ferromagnetic", "kind_of_order_is_decided_in_this_method": false, "net_moment_μB_per_formula_unit": 4.0, "dimensions_of_bonding": 3, "is_polar": false, "nearest_neighbours_Å": {"Fe–O": 1.88, "Ca–O": 2.27}, "neighbours": {"Ca": "9 O at 2.27 to 2.72 Å", "Fe": "6 O (4 at 1.88 and 2 at 1.95 Å) [FeO₆ octahedron]", "O1": "1 Fe at 1.95 Å and 5 Ca (1 at 2.27 and 4 at 2.65 Å)", "O2": "2 Fe at 1.88 Å (166° apart) and 4 Ca (2 at 2.39 and 2 at 2.72 Å)"}, "shortest_distances_of_other_pairs_Å": {"Ca–Fe": 3.16, "Ca–Ca": 3.47, "Fe–Fe": 3.74}, "lowest_mixture_of_other_formulas": [{"formula": "Ca3Fe2O7", "space_group": "Cmc2_1", "share_of_atoms": 0.857, "formation_energy_eV_per_atom": -2.408, "structure_is_from": "the Materials Project"}, {"formula": "CaO", "space_group": "Fm-3m", "share_of_atoms": 0.143, "formation_energy_eV_per_atom": -3.293, "structure_is_from": "the Materials Project"}], "energy_above_that_mixture_meV_per_atom": 5}, "structure": {"origin_choice": 2, "cell": {"a": 5.283, "c": 23.832}, "sites": [["Ca", "16d", 0, 0.25, 0.0521], ["Fe", "8a", 0, 0.25, 0.375], ["O", "16d", 0, 0.25, 0.2933], ["O", "16f", 0.2203, 0.4703, 0.125]], "relaxed_in": "r²SCAN+U (U = 2.5 eV on Fe)", "before_relaxation": {"source": "a calculated one from the Alexandria database", "space_group": "I4_1/acd", "origin_choice": 2, "cell": {"a": 5.348, "c": 24.167}, "sites": [["Ca", "16d", 0, 0.25, 0.0517], ["Fe", "8a", 0, 0.25, 0.375], ["O", "16d", 0, 0.25, 0.2931], ["O", "16f", 0.2111, 0.4611, 0.125]]}}, "notes_on_the_results": {"notes": ["Through its 9 O, Ca shares faces with 5 Ca and 4 Fe, edges with 4 Ca, and corners with 8 Ca and 1 Fe. Through its 6 O, Fe shares faces with 8 Ca, and corners with 2 Ca and 4 Fe (Fe–O–Fe 166°).", "Another structure of this formula, one built by analogy in space group Pbca, lies 5 meV per atom below the crystal, which counts as a tie, and has nearly the same volume.", "The magnetic order is undecided, since the lowest states are too close to rank with confidence.", "The gap depends on the order: in r²SCAN+U and on the same k-points, another state, with opposed spins and no net moment, has a gap of 0.31 eV.", "The Fe ions lie on a symmetry axis and, by a rough count from the net moment, may have their d level partly filled, and no run started from a Jahn–Teller distortion that alternates from ion to ion. So r²SCAN+U could have missed a gap that needs such a distortion, or an order of the orbitals or charges.", "Occupations of the d shells' natural orbitals, out of 1 for each spin, with U = 2.5 eV on Fe: Fe, majority 1.00 × 3, 0.87, 0.86 and minority 0.34, 0.29, 0.16 × 2, 0.15.", "The electrons with a U may settle in several states, and this is the lowest that a search found in this cell.", "It has no gap, as the valence and conduction bands overlap, by at least 0.26 eV.", "The crystal comes out as a metal with its U, which suits insulators: a U favours moments, and an order of charges or orbitals that would open a gap can be missed."]}, "run_times": {"relaxation_and_ground_state": ["The learned potential PET-OMat, first guess at the structure, which DFT may not use (28 atoms): 10 s on 4 vCPUs (AMD EPYC).", "r²SCAN+U single point, 13 runs (28 atoms, spin-polarised): from 13 s (25 k-points) to 24 s (25 k-points, light settings) on 4 vCPUs, summing to 4.2 min.", "r²SCAN+U single point, 21 runs (spin-polarised): from 11 s (28 atoms, 100 k-points, light settings) to 8.6 min (112 atoms, 144 k-points) on 16 vCPUs, summing to 20 min.", "r²SCAN+U search for the lowest filling of the orbitals, 2 runs (28 atoms, 9 k-points, spin-polarised, light settings): 15 to 26 s each on 4 vCPUs.", "r²SCAN+U search for the lowest filling of the orbitals (112 atoms, 2 k-points, spin-polarised, light settings): 37 min on 16 vCPUs (AMD EPYC).", "r²SCAN+U relaxation, 5 runs (spin-polarised): from 21 s (28 atoms, 64 k-points, 6 steps) to 7.5 min (112 atoms, 72 k-points, 5 steps) on 16 vCPUs (AMD EPYC), summing to 21 min.", "r²SCAN+U single point (28 atoms, 100 k-points, light settings): 20 s on 4 vCPUs (AMD EPYC).", "r²SCAN+U single point with band energies, 5 runs (28 atoms, 576 k-points, spin-polarised): from 37 s (bands at 26 k-points) to 74 s (bands at 225 k-points) on 16 vCPUs, summing to 4.8 min.", "Together these used 22 vCPU-hours."]}}